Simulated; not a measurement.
{"formula": "HfTi3Mn2", "space_group": "P4/mmm", "property": "magnetic moments under pressure", "method": {"name": "r²SCAN, from cells of slightly less and more volume with the shape and atoms relaxed, at 0 K", "program": "dft", "known_error": "In our tests of r²SCAN on three strongly magnetic metals, the net moment's fall with pressure was within 12% of the measured one in two of them, but three times too small in YFe₂, and in 29 crystals whose d ln m/d ln V was 1 or more, another meta-GGA found no magnetic order in half, and typically differed by a factor of two in the rest."}, "notes": ["r²SCAN can give V, Cr or Mn moments that are too large, or that the real metal lacks, and may then make it far too soft. In one test, on ten metals in which a third or more of the atoms were of those elements and had at least 1 μB, three bulk moduli were 24 to 43% below the measured ones, and the rest within 18%.", "The values leave out spin–orbit coupling.", "The remaining notes are on the crystal's structure and ground state.", "r²SCAN can give a metal moments that are too large, or that the real one lacks, and can choose the wrong order."], "values": {"log_moment_slope_with_log_volume": 2.23, "hydrostatic_bulk_modulus_GPa": 78.3}, "structure": {"cell": {"a": 3.124, "c": 10.049}, "sites": [["Hf", "1a", 0, 0, 0], ["Ti", "1d", 0.5, 0.5, 0.5], ["Ti", "2h", 0.5, 0.5, 0.2017], ["Mn", "2g", 0, 0, 0.3527]], "relaxed_in": "r²SCAN", "starting_structure": "a calculated one from the Alexandria database"}, "ground_state": {"method": "r²SCAN", "program": "dft", "energy_above_hull_meV_per_atom": 71, "magnetic_order": "ferrimagnetic"}, "notes_on_the_results": {"notes": ["With 2% less and more volume (steps of 0.02 in ln V), and the shape and atoms relaxed, in the same magnetic order, the pressure changes by +1.54 and −1.59 GPa, which is a bulk modulus of 78.3 GPa. Each 1% of volume changes a by 0.39% and c by 0.21%.", "The integral of the spin density's size, which is 1.52 μB per atom, changes by −4.87% when squeezed and by +4.06% when stretched, so d ln m/d ln V is 2.23. The net moment changes by −0.191 and +0.141 μB per formula unit."]}, "run_times": {"this_property": ["r²SCAN relaxation in a fixed cell, 5 runs (6 atoms, 864 k-points, spin-polarised): from 15 s (1 step) to 37 s (4 steps) on 16 vCPUs (Intel Xeon), summing to 2.1 min."]}}